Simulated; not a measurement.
{"formula": "LiTlNpI6", "space_group": "P-31c", "property": "relaxed structure and formation energy", "method": {"name": "r²SCAN+U (U = 1 eV on Np)", "program": "dft", "known_error": "On 18 oxides and halides of Np and Pu in our tests, each left out of the fit of its elements' energies, it missed measured formation enthalpies by 0.04 eV per atom on average, but, partly against estimated enthalpies, it put some halides 0.05 to 0.27 too low."}, "notes": ["A learned potential took the relaxation's first steps, and DFT finished it. No distortion of lower symmetry was looked for, except any that an order of spins or orbitals brings, so the crystal may be unstable against one.", "The values with spin–orbit coupling rest on a further run, with no atom moved and the spins started along c. All the others leave it out.", "The hull is built from a list of measured and predicted phases of these elements, in the same method. Most of those were relaxed by a learned potential and then loosely by DFT, which in a few left the potential's cell as it was.", "The energies of the metals with a U, and of O₂, F₂ and Cl₂, each have a shift that is fitted to measured formation enthalpies.", "In our tests on halides, partly against estimated enthalpies, the method favoured trivalent Np too much, by up to 0.25 eV per atom, which bears on the energy above the hull.", "The formation energy is relative to bcc Li, hcp Tl, Np's fitted energy and solid I₂.", "Our list of phases has no other structure of this formula, so none was compared.", "The moments on neptunium are the spins alone, without the orbital moment, which opposes the spin and is usually as large or larger. The real moments on neptunium, and their order, may be quite different, or they may vanish.", "Neptunium has no stable isotope, so this crystal is radioactive.", "The formation energy isn't corrected for spin–orbit coupling.", "In our tests on NpO₂ and PuO₂, the gap in r²SCAN+U was 0.9 to 1.4 eV too narrow (against the measured gaps in McCleskey et al., J. Appl. Phys. 113, 013515, 2013).", "r²SCAN+U can choose the wrong magnetic order, or give one to a crystal that really has none."], "caution": "Some of these results are doubtful; see the notes after them.", "structure": {"cell": {"a": 7.733, "c": 15.157}, "sites": [["Li", "2c", "1/3", "2/3", 0.25], ["Tl", "2b", 0, 0, 0], ["Np", "2d", "2/3", "1/3", 0.25], ["I", "12i", 0.0013, 0.3628, 0.6358]], "relaxed_in": "r²SCAN+U (U = 1 eV on Np)", "before_relaxation": {"source": "a calculated one from the Alexandria database", "space_group": "P-31c", "cell": {"a": 7.753, "c": 15.355}, "sites": [["Li", "2c", "1/3", "2/3", 0.25], ["Tl", "2b", 0, 0, 0], ["Np", "2d", "2/3", "1/3", 0.25], ["I", "12i", 0.0015, 0.3639, 0.6374]]}}, "values": {"formation_energy_eV_per_atom": -1.096, "energy_above_hull_meV_per_atom": 33, "band_gap_eV": 1.07, "gap_is_direct": false, "least_direct_gap_eV": 1.22, "density_g_per_cm3": 5.12, "volume_Å3_per_atom": 43.61, "magnetic_order": "ferromagnetic", "kind_of_order_is_decided_in_this_method": false, "net_moment_μB_per_formula_unit": 3.0, "band_gap_with_spin_orbit_eV": 0.98, "dimensions_of_bonding": 3, "is_polar": false, "nearest_neighbours_Å": {"Np–I": 3.01, "Li–I": 3.03, "Tl–I": 3.48}, "neighbours": {"Li": "6 I at 3.03 Å [LiI₆ octahedron, angles 84 to 95°]", "Tl": "6 I at 3.48 Å [TlI₆ octahedron]", "Np": "6 I at 3.01 Å [NpI₆ octahedron, angles 85 to 95°]", "I": "1 Np at 3.01 Å, 1 Li at 3.03 Å and 1 Tl at 3.48 Å"}, "lowest_mixture_of_other_formulas": [{"formula": "Tl2NpI6", "space_group": "P2_1/c", "share_of_atoms": 0.5, "formation_energy_eV_per_atom": -0.995, "structure_is_from": "Alexandria"}, {"formula": "LiI", "space_group": "P6_3mc", "share_of_atoms": 0.222, "formation_energy_eV_per_atom": -1.39, "structure_is_from": "the Materials Project"}, {"formula": "NpI3", "space_group": "Cmcm", "share_of_atoms": 0.222, "formation_energy_eV_per_atom": -1.453, "structure_is_from": "the Materials Project"}, {"formula": "I2", "share_of_atoms": 0.056}], "energy_above_that_mixture_meV_per_atom": 33}, "notes_on_the_results": {"notes": ["Through its 6 I, Li shares edges with 3 Np, and corners with 6 Tl. Through its 6 I, Tl shares corners with 6 Li and 6 Np. Through its 6 I, Np shares edges with 3 Li, and corners with 6 Tl.", "The competing phase LiI in space group P6_3mc has its ions in tetrahedra, and isn't the usual form, which is rock salt.", "The magnetic order is undecided, since the lowest states are too close to rank with confidence. The spins lie 7.7 Å or more apart and hardly couple, so they would be paramagnetic at all but the lowest temperatures.", "The gap depends on the order: in r²SCAN+U and on the same k-points, another state, with opposed spins and no net moment, has a gap that is 0.06 eV wider.", "Occupations of the f shells' natural orbitals, out of 1 for each spin, with U = 1 eV on Np: Np, majority 1.00 × 3, 0.21, 0.19 × 2, 0.00 and minority 0.09, 0.08 × 2, 0.02 × 3, 0.00. These 5f orbitals are found without spin–orbit coupling, which would mix them, so the real states are combinations of them.", "The electrons with a U may settle in several states, and this is the lowest that a search found in this cell.", "The band gap runs from the top of the valence bands at Γ in the minority spin to the bottom of the conduction bands at M in the other. The least direct gap within one spin lies at a point near k = (0.32, 0.32, 0.28). Here k is in the reciprocal axes of the conventional cell."]}, "run_times": {"relaxation_and_ground_state": ["The learned potential PET-OMat, first guess at the structure, which DFT may not use (18 atoms): 7 s on 4 vCPUs (Intel Xeon).", "r²SCAN+U single point, 7 runs (18 atoms, spin-polarised): from 27 s (12 k-points, light settings) to 70 s (18 k-points) on 4 vCPUs (AMD EPYC), summing to 5.8 min.", "r²SCAN+U single point, 4 runs (36 atoms, spin-polarised, light settings): from 24 s (9 k-points) to 79 s (16 k-points) on 16 vCPUs (AMD EPYC), summing to 3.6 min.", "r²SCAN+U search for the lowest filling of the orbitals, 2 runs (18 atoms, 4 k-points, spin-polarised, light settings): 14 s to 3.4 min each on 4 vCPUs (AMD EPYC).", "r²SCAN+U relaxation, 3 runs (18 atoms, spin-polarised): from 66 s to 2.4 min (both of those: 75 k-points, 2 steps) on 16 vCPUs (AMD EPYC), summing to 5.6 min.", "r²SCAN+U single point with band energies, 4 runs (18 atoms, spin-polarised): from 1.7 min (75 k-points, bands at 43 k-points) to 5.1 min (75 k-points, bands at 30 k-points) on 16 vCPUs (Intel Xeon), summing to 13 min.", "r²SCAN+U+SOC single point with band energies (18 atoms, 12 k-points, bands at 11 k-points): 3.7 min on 16 vCPUs (AMD EPYC).", "Together these used 7.7 vCPU-hours."]}}